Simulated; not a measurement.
{"formula": "Sc4AlGe7", "space_group": "I-4m2", "property": "plasma frequency and Fermi velocity", "method": {"name": "r²SCAN", "program": "The DFT code and BoltzTraP2 26.3.1", "known_error": "In our tests on 28 metals, its plasma frequencies missed the measured ones by 13% in the median and were mostly too high, most of all in the magnets Fe and FeSn, at 1.7 and 2.6 times the measured."}, "notes": ["BoltzTraP2 interpolated the bands from 572 irreducible k-points. The sums over the Fermi surface are at 300 K, without spin–orbit coupling. The plasma frequency is Drude's, unscreened. All electrons are taken to have one mean free path λ, which isn't calculated. Correlations that make electrons heavier are left out."], "values": {"plasma_frequency_eV": 4.12, "rms_fermi_velocity_1e5_m_per_s": 5.39, "resistivity_times_mean_free_path_1e-16_ohm_m2": 17.1, "lowest_plasma_frequency_eV": 2.05, "highest_plasma_frequency_eV": 4.83, "resistivity_times_mean_free_path_along_best_axis_1e-16_ohm_m2": 12.7, "resistivity_times_mean_free_path_along_worst_axis_1e-16_ohm_m2": 53.1}, "structure": {"cell": {"a": 3.838, "c": 29.854}, "sites": [["Sc", "4e", 0, 0, 0.1761], ["Sc", "4f", 0, 0.5, 0.0756], ["Al", "2a", 0, 0, 0], ["Ge", "2b", 0, 0, 0.5], ["Ge", "2c", 0, 0.5, 0.25], ["Ge", "2d", 0, 0.5, 0.75], ["Ge", "4e", 0, 0, 0.3497], ["Ge", "4f", 0, 0.5, 0.592]], "relaxed_in": "r²SCAN", "starting_structure": "a calculated one, made by putting other elements into a structure from the Materials Project or the Crystallography Open Database and relaxing it with the learned potential PET-OMat"}, "ground_state": {"method": "r²SCAN", "program": "dft", "energy_above_hull_meV_per_atom": 45, "magnetic_order": "none"}, "notes_on_the_results": {"notes": ["The plasma frequency is 4.83 eV in the ab plane and 2.05 along c, with a root mean square of 4.12. On their own k-mesh, these sums have 0.41 states per eV and atom at the Fermi level.", "The resistivity times λ is 12.7 × 10⁻¹⁶ Ω m² in the ab plane and 53.1 along c, with a harmonic mean of 17.1."]}, "run_times": {"this_property": ["r²SCAN single point with band energies (12 atoms, 200 k-points, bands at 45 k-points): 25 s on 4 vCPUs (AMD EPYC).", "r²SCAN single point with band energies, 6 runs (12 atoms, 200 k-points): from 13 s (bands at 119 k-points) to 40 s (bands at 320 k-points) on 16 vCPUs (AMD EPYC), summing to 2.9 min.", "BoltzTraP2, band interpolation and Boltzmann transport, 4 runs (12 atoms, 7 bands): from 3 s (45 irreducible k-points) to 7 s (572 irreducible k-points) on 4 vCPUs (Intel Xeon), summing to 19 s.", "Together these used 49 vCPU-minutes."]}}